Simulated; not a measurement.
{"formula": "PbFe3(P2O7)2", "space_group": "P2_1/c", "property": "band gap and magnetic moments under pressure", "method": {"name": "r²SCAN+U (U = 2.5 eV on Fe), from cells of slightly less and more volume with the shape and atoms relaxed, at 0 K", "program": "dft", "known_error": "In our tests of r²SCAN on nine mostly stiff crystals without moments, the gap's dE/d ln V was on average 1.0 eV from the measured one and its dE/dP 7 meV per GPa, though a soft crystal's error per GPa can be many times that, and those tests say nothing of a magnet's slopes."}, "notes": ["The slopes leave out spin–orbit coupling, which can change them.", "The remaining notes are on the crystal's structure and ground state.", "In our tests on oxides, the gap in r²SCAN with a U missed measured ones by 0.5 eV on average, and was about as often too wide as too narrow.", "With spin–orbit coupling a gap in r²SCAN+U is usually too narrow, so it needn't be nearer the real one than the gap without.", "r²SCAN+U can choose the wrong magnetic order, or give one to a crystal that really has none."], "caution": "The crystal's structure or ground state is in some doubt; see the notes after the results.", "values": {"gap_slope_with_pressure_meV_per_GPa": -15.8, "gap_slope_with_log_volume_eV": 1.51, "least_direct_gap_slope_with_log_volume_eV": 1.33, "log_moment_slope_with_log_volume": 0.01, "hydrostatic_bulk_modulus_GPa": 95.6}, "structure": {"cell": {"a": 7.586, "b": 7.781, "c": 9.628, "beta": 112.21}, "sites": [["Pb", "2a", 0, 0, 0], ["Fe", "2b", 0.5, 0, 0], ["Fe", "4e", 0.3113, 0.1232, 0.4714], ["P", "4e", 0.1037, 0.0535, 0.7024], ["P", "4e", 0.3885, 0.7043, 0.1939], ["O", "4e", 0.0966, 0.5119, 0.8071], ["O", "4e", 0.1193, 0.1756, 0.5858], ["O", "4e", 0.185, 0.631, 0.1802], ["O", "4e", 0.2261, 0.1126, 0.8632], ["O", "4e", 0.3448, 0.6251, 0.611], ["O", "4e", 0.4714, 0.5777, 0.1146], ["O", "4e", 0.5009, 0.7157, 0.3622]], "relaxed_in": "r²SCAN+U (U = 2.5 eV on Fe)", "starting_structure": "a calculated one from the Materials Project"}, "ground_state": {"method": "r²SCAN+U", "program": "dft", "energy_above_hull_meV_per_atom": 0, "band_gap_eV": 3.27, "band_gap_with_spin_orbit_eV": 2.74, "magnetic_order": "antiferromagnetic"}, "notes_on_the_results": {"notes": ["With 2% less and more volume (steps of 0.02 in ln V), and the shape and atoms relaxed, in the same magnetic order, the pressure changes by +2.01 and −1.81 GPa, which is a bulk modulus of 95.6 GPa. Each 1% of volume changes a by 0.34%, b by 0.46% and c by 0.25%, and the angles too.", "The r²SCAN+U gap changes by −30 meV when squeezed and by +30 meV when stretched, so dE/d ln V is 1.51 eV and dE/dP is −15.8 meV per GPa.", "The least direct gap changes by −27 meV when squeezed and by +26 meV when stretched, so its dE/d ln V is 1.33 eV and its dE/dP is −13.9 meV per GPa.", "The integral of the spin density's size, which is 0.54 μB per atom, changes by −0.03% when squeezed and by +0.02% when stretched, so d ln m/d ln V is 0.01.", "The remaining notes are on the crystal's structure and ground state.", "The ground state's band edges weren't searched for again with spin–orbit coupling, so its gap with that may be too wide."]}, "run_times": {"this_property": ["r²SCAN+U relaxation in a fixed cell, 7 runs (44 atoms, 80 k-points, spin-polarised): from 2.0 min (2 steps) to 5.4 min (6 steps) on 16 vCPUs (AMD EPYC), summing to 25 min.", "r²SCAN+U single point with band energies, 3 runs (44 atoms, 80 k-points, spin-polarised): from 76 s (bands at 41 k-points) to 99 s (bands at 68 k-points) on 16 vCPUs (AMD EPYC), summing to 4.3 min.", "Together these used 7.9 vCPU-hours."]}}